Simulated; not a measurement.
{"formula": "YMg2Au4Al", "space_group": "R-3m", "property": "plasma frequency and Fermi velocity", "method": {"name": "r²SCAN", "program": "The DFT code and BoltzTraP2 26.3.1", "known_error": "In our tests on 28 metals, its plasma frequencies missed the measured ones by 13% in the median and were mostly too high, most of all in the magnets Fe and FeSn, at 1.7 and 2.6 times the measured."}, "notes": ["BoltzTraP2 interpolated the bands from 1008 irreducible k-points. The sums over the Fermi surface are at 300 K, without spin–orbit coupling. The plasma frequency is Drude's, unscreened. All electrons are taken to have one mean free path λ, which isn't calculated. Correlations that make electrons heavier are left out."], "structure": {"cell": {"a": 4.533, "c": 25.45}, "sites": [["Y", "3a", 0, 0, 0], ["Mg", "6c", 0, 0, 0.2422], ["Au", "6c", 0, 0, 0.1308], ["Au", "6c", 0, 0, 0.3945], ["Al", "3b", 0, 0, 0.5]], "relaxed_in": "r²SCAN", "starting_structure": "a calculated one from the Alexandria database"}, "values": {"plasma_frequency_eV": 5.68, "rms_fermi_velocity_1e5_m_per_s": 8.2, "resistivity_times_mean_free_path_1e-16_ohm_m2": 13.0, "lowest_plasma_frequency_eV": 5.5, "highest_plasma_frequency_eV": 5.76, "resistivity_times_mean_free_path_along_best_axis_1e-16_ohm_m2": 12.8, "resistivity_times_mean_free_path_along_worst_axis_1e-16_ohm_m2": 13.5}, "ground_state": {"method": "r²SCAN", "program": "dft", "energy_above_hull_meV_per_atom": 75, "magnetic_order": "none"}, "notes_on_the_results": {"notes": ["The plasma frequency is 5.76 eV in the ab plane and 5.50 along c, with a root mean square of 5.68. On their own k-mesh, these sums have 0.35 states per eV and atom at the Fermi level.", "The resistivity times λ is 12.8 × 10⁻¹⁶ Ω m² in the ab plane and 13.5 along c, with a harmonic mean of 13.0."]}, "run_times": {"this_property": ["r²SCAN single point with band energies, 2 runs (8 atoms, 338 k-points): 15 s (bands at 58 k-points) and 17 s (bands at 144 k-points) on 4 vCPUs (AMD EPYC).", "r²SCAN single point with band energies, 5 runs (8 atoms, 338 k-points): from 11 s (bands at 396 k-points) to 23 s (bands at 1,008 k-points) on 16 vCPUs (AMD EPYC), summing to 70 s.", "BoltzTraP2, band interpolation and Boltzmann transport, 4 runs (8 atoms, 6 bands): from 9 s (144 irreducible k-points) to 15 s (1,008 irreducible k-points) on 4 vCPUs (AMD EPYC), summing to 50 s.", "Together these used 24 vCPU-minutes."]}}